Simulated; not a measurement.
{"formula": "BaCaAgF7", "space_group": "P2_1/c", "property": "altermagnetism and spin splitting", "method": {"name": "r²SCAN", "program": "dft", "known_error": "Its classing of a given order agreed with a second analysis for all 137 antiferromagnets in our tests, so it is as sure as the calculated order and structure."}, "notes": ["The remaining notes are on the crystal's structure and ground state.", "r²SCAN can choose the wrong magnetic order, or give one to a crystal that really has none."], "caution": "The crystal's structure or ground state is in some doubt; see the notes after the results.", "structure": {"cell": {"a": 5.693, "b": 10.957, "c": 9.591, "beta": 91.37}, "sites": [["Ag", "4e", 0.1944, 0.1558, 0.2957], ["Ba", "4e", 0.2743, 0.6525, 0.5224], ["Ca", "4e", 0.2943, 0.072, 0.6409], ["F", "4e", 0.0017, 0.1941, 0.7239], ["F", "4e", 0.0835, 0.0536, 0.1269], ["F", "4e", 0.1113, 0.6088, 0.1021], ["F", "4e", 0.2844, 0.2387, 0.4829], ["F", "4e", 0.3442, 0.4925, 0.8994], ["F", "4e", 0.4125, 0.0169, 0.8519], ["F", "4e", 0.4958, 0.2455, 0.2245]], "relaxed_in": "r²SCAN", "starting_structure": "a calculated one from the Materials Project"}, "values": {"is_altermagnet": false, "largest_spin_moment_within_a_sphere_μB": 0.94, "best_other_order_less_best_altermagnet_meV_per_magnetic_atom": -7.9}, "ground_state": {"method": "r²SCAN", "program": "dft", "energy_above_hull_meV_per_atom": 48, "magnetic_order": "antiferromagnetic"}, "notes_on_the_results": {"notes": ["In the calculated order, spins are parallel out to 5.22 Å, and opposed in 1/3 of the Ag–Ag pairs at 5.69 Å and in all at 5.97 Å. The real crystal's pattern can be another.", "It isn't an altermagnet, since an inversion takes one spin's atoms to the other's, which makes the two spins' bands the same at every k-point. Of the orders that were searched, the best altermagnet lies 7.9 meV per Ag higher. That compares the best order of each sort on the structure and k-points of the search's rougher runs, and so leaves out what each gains by relaxing.", "The remaining notes are on the crystal's structure and ground state.", "The crystal's relaxation moved far from the starting structure.", "Without a U, the gap in r²SCAN of a compound with moments on an open d shell can be several times too narrow."]}}